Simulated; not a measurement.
{"formula": "ScGaTeO6", "space_group": "P-31c", "property": "band gap under pressure", "method": {"name": "r²SCAN, from cells of slightly less and more volume with the shape and atoms relaxed, at 0 K", "program": "dft", "known_error": "In our tests of r²SCAN on nine mostly stiff crystals without moments, the gap's dE/d ln V was on average 1.0 eV from the measured one and its dE/dP 7 meV per GPa, though a soft crystal's error per GPa can be many times that."}, "notes": ["The slopes leave out spin–orbit coupling, which can change them.", "The remaining notes are on the crystal's structure and ground state.", "The gap in r²SCAN is typically 20 to 30% too narrow, by our tests."], "structure": {"cell": {"a": 5.038, "c": 9.15}, "sites": [["Sc", "2b", 0, 0, 0], ["Ga", "2c", "1/3", "2/3", 0.25], ["Te", "2d", "2/3", "1/3", 0.25], ["O", "12i", 0.0082, 0.3543, 0.6342]], "relaxed_in": "r²SCAN", "starting_structure": "a calculated one from the Alexandria database"}, "values": {"gap_slope_with_pressure_meV_per_GPa": 29.5, "gap_slope_with_log_volume_eV": -5.11, "least_direct_gap_slope_with_log_volume_eV": -5.51, "hydrostatic_bulk_modulus_GPa": 173}, "ground_state": {"method": "r²SCAN", "program": "dft", "energy_above_hull_meV_per_atom": 23, "band_gap_eV": 3.97, "band_gap_with_spin_orbit_eV": 3.98, "magnetic_order": "none"}, "notes_on_the_results": {"notes": ["With 2% less and more volume (steps of 0.02 in ln V), and the shape and atoms relaxed, the pressure changes by +3.62 and −3.32 GPa, which is a bulk modulus of 173 GPa. Each 1% of volume changes a by 0.24% and c by 0.52%.", "The r²SCAN gap changes by +103 meV when squeezed and by −102 meV when stretched, so dE/d ln V is −5.11 eV and dE/dP is 29.5 meV per GPa.", "The least direct gap changes by +111 meV when squeezed and by −109 meV when stretched, so its dE/d ln V is −5.51 eV and its dE/dP is 31.7 meV per GPa."]}, "run_times": {"this_property": ["r²SCAN relaxation in a fixed cell, 5 runs (18 atoms, 256 k-points): from 8 s (1 step) to 15 s (3 steps) on 16 vCPUs (AMD EPYC), summing to 59 s.", "r²SCAN single point with band energies, 3 runs (18 atoms, 48 k-points, bands at 27 k-points): 12 to 14 s each on 4 vCPUs (AMD EPYC), summing to 38 s.", "Together these used 18 vCPU-minutes."]}}